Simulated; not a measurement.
{"formula": "CuZn2Ta2O8", "space_group": "C2/c", "property": "magnetic ordering temperature, exchange couplings and magnons", "method": {"name": "r²SCAN+U (U = 3 eV on Cu) fit to collinear orders' energies, with a classical Monte Carlo", "program": "The DFT code and UppASD 6.0.2", "known_error": "Our tests had too few crystals with such spins to give its error."}, "notes": ["These values belong to the calculated collinear order, which may well not be the real one, and another order would have others.", "The couplings are from the energies of collinear orders, with the relaxed crystal held. 13 runs were made, in cells of up to 52 atoms. The k-meshes have 16 to 36 points.", "Without a U, this fit gave KCuF₃ five times its measured temperature, so with spins on Cu its temperatures may be far too high.", "The Curie–Weiss temperature is much rougher than an ordering temperature, and can have the wrong sign where couplings compete.", "A coupling's neighbours are the number of such pairs that an atom of its first site has, on average.", "With the same couplings, quantum spins S would have mean-field and Curie–Weiss temperatures (S + 1)/S times as large as these classical ones.", "With a U the couplings and magnons may still be too strong. Classical spins order too low, which can hide that in the temperature.", "The values leave out spin–orbit coupling.", "The remaining notes are on the crystal's structure and ground state.", "In our tests on ten oxides and oxychlorides of divalent Cu, the gap in r²SCAN with a U missed measured ones by 0.4 eV on average, and was from 1.0 too narrow to 0.4 too wide.", "r²SCAN+U can choose the wrong magnetic order, or give one to a crystal that really has none."], "caution": "Some of these results are doubtful; see the notes after them.", "structure": {"cell": {"a": 19.033, "b": 5.93, "c": 5.162, "beta": 91.86}, "sites": [["Cu", "4e", 0, 0.1437, 0.25], ["Zn", "8f", 0.2207, 0.1533, 0.2392], ["Ta", "8f", 0.1149, 0.3403, 0.73], ["O", "8f", 0.0574, 0.1319, 0.5636], ["O", "8f", 0.0708, 0.3863, 0.0617], ["O", "8f", 0.181, 0.3992, 0.4374], ["O", "8f", 0.1922, 0.1443, 0.8645]], "relaxed_in": "r²SCAN+U (U = 3 eV on Cu)", "starting_structure": "a calculated one from the Materials Project"}, "values": {"curie_temperature_K": null, "mean_field_temperature_K": null, "curie_weiss_temperature_K": 13, "model_keeps_the_order": null, "magnon_bandwidth_meV": null, "mean_spins_with_what_they_induce_μB": {"Cu": 1.0}, "chief_couplings": [{"pair": "Cu–Cu", "distance_Å": 3.09, "neighbours": 2, "J_meV": 1.74}, {"pair": "Cu–Cu", "distance_Å": 4.95, "neighbours": 2, "J_meV": 0.02}, {"pair": "Cu–Cu", "distance_Å": 5.16, "neighbours": 2, "J_meV": -0.11}, {"pair": "Cu–Cu", "distance_Å": 9.86, "neighbours": 2, "J_meV": -0.01}]}, "ground_state": {"method": "r²SCAN+U", "program": "dft", "energy_above_hull_meV_per_atom": 33, "magnetic_order": "ferromagnetic", "kind_of_order_is_decided_in_this_method": false}, "notes_on_the_results": {"notes": ["They are fitted to E = −Σ J e·e over pairs of unit vectors, so a positive J favours parallel spins. There are 5 couplings, out to 9.9 Å, which take in those of longer bonds. Of the couplings, 1 is too small to tell from none, and taken as none. The fit misses the energies by 0.02 meV per spin, where those energies span 3.6 meV per spin.", "All of one atom's couplings add up to: Cu +3.27 meV.", "Cooled in UppASD, the model ends in another collinear order, 0.03 meV per spin below this order. That gain is 1.5% of the cooled state's energy. In that state the Cu–Cu pairs at 9.86 Å that are parallel in this order have a mean cosine of −1.00. The gain is under twice what the fit misses its own energies by, so it doesn't show which state is really lower.", "In a classical Monte Carlo (UppASD) the cooled state orders at 2.3 K, against 13 K in mean field. Since that state isn't the collinear order that was calculated, neither of its temperatures is given as a value. In one direction its order has next to no stiffness, since its layers or chains are hardly coupled or since couplings cancel, and a lone layer or chain of such spins never quite orders. So the Monte Carlo's figure is only an estimate: the temperature at which the order spreads across the finite sample that was simulated, or across one of its layers. Whether and where the real crystal orders would depend on its anisotropy and on quantum fluctuations, which are left out.", "The remaining notes are on the crystal's structure and ground state.", "The magnetic order is undecided, since the lowest states are too close to rank with confidence.", "The gap depends on the order: in r²SCAN+U and on the same k-points, another state, with opposed spins and no net moment, has a gap that is 0.06 eV wider."]}, "run_times": {"this_property": ["r²SCAN+U single point, 13 runs (spin-polarised): from 10 s (26 atoms, 36 k-points) to 33 s (52 atoms, 24 k-points) on 16 vCPUs (AMD EPYC), summing to 5.0 min.", "UppASD, classical Heisenberg Monte Carlo temperature scan with the model's ground state (2 spins and 8 couplings per cell, supercells of some thousands of spins): 37 s on 16 vCPUs (AMD EPYC).", "Together these used 90 vCPU-minutes."]}}